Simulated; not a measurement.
{"series": "elimination from an adsorbed fragment, as the site changes (reaction: SiH₂CH₃* + H* → SiH₂* + CH₄(g); crystal: Ge; face: (001)-2×1; cover of the other sites: H)", "what_changes": "the site", "about": "These values are gathered from the members' own records, and the series may have further members that aren't given here. A pair of members is compared in the methods that have both. The methods disagree on it if two put it in opposite orders, each by more than any stated margin, and it's otherwise too close to tell if one is within that margin. Signs are counted likewise. A percentage is null where the mean size is within the margin. Agreement between methods doesn't show that they're right.", "quantities": [{"quantity": "the barrier from the lowest earlier minimum on the surface to the saddle, in eV", "methods_and_checks": [{"for": ["at neighbouring atoms of two dimers in one row (Ge–SiH₂CH₃ and Ge–H)"], "about": "Plane-wave PAW DFT on slabs in the DFT code, with no zero-point terms. A learned potential proposed the structures, r²SCAN+rVV10 converged them, and any other method is a single point on those. This sort of step hasn't been checked against measurements. Where 17 of our saddles' energies from the gas were set against experiments, mostly for small molecules on silicon and metals, r²SCAN+rVV10 was off by 0.38 eV on average (70% of their mean size), and too low in 16. On the same structures the error was 0.30 eV (55%) in rev-vdW-DF2, 0.28 eV (51%) in RPBE. RPBE has no dispersion term, so can put a state that dispersion binds, as it does a large adsorbed molecule, far too high. The methods' agreement is therefore also counted without it. A value “on a cluster” is a hybrid's on the slab, corrected to the named method on a cluster that is cut from it, and so isn't independent of that hybrid's."}, {"for": ["at the two atoms of one dimer (Ge–SiH₂CH₃ and Ge–H)"], "about": "Plane-wave PAW DFT on slabs in the DFT code, with no zero-point terms. A learned potential proposed the structures, r²SCAN+rVV10 converged them, and any other method is a single point on those. This sort of step hasn't been checked against measurements. Where 17 of our saddles' energies from the gas were set against experiments, mostly for small molecules on silicon and metals, r²SCAN+rVV10 was off by 0.38 eV on average (70% of their mean size), and too low in 16. On the same structures the error was 0.30 eV (55%) in rev-vdW-DF2, 0.28 eV (51%) in RPBE. RPBE has no dispersion term, so can put a state that dispersion binds, as it does a large adsorbed molecule, far too high. The methods' agreement is therefore also counted without it."}], "members": [{"member": "at neighbouring atoms of two dimers in one row (Ge–SiH₂CH₃ and Ge–H)", "note": "Its own record lists a doubt.", "r²SCAN+rVV10": 2.46, "HSE06-D3(BJ)": 2.46, "rev-vdW-DF2": 2.24, "RPBE": 2.49, "ωB97M-V on a cluster": 2.7}, {"member": "at the two atoms of one dimer (Ge–SiH₂CH₃ and Ge–H)", "note": "Its own record lists a doubt.", "r²SCAN+rVV10": 2.51, "HSE06-D3(BJ)": 2.52, "rev-vdW-DF2": 2.3, "RPBE": 2.41, "ωB97M-V": 2.78}], "agreement": {"margin": 0.03, "all methods but RPBE and ωB97M-V on a cluster": {"on_each_member's_sign": {"agree": 2, "disagree": 0}, "on_each_pair's_order": {"agree": 1, "disagree": 0}}, "all methods": {"on_each_member's_sign": {"agree": 2, "disagree": 0}, "on_each_pair's_order": {"agree": 0, "disagree": 1}}, "HSE06-D3(BJ) against r²SCAN+rVV10": {"on_each_member's_sign": {"agree": 2, "disagree": 0}, "on_each_pair's_order": {"agree": 1, "disagree": 0}, "mean_difference": 0.005, "mean_absolute_difference_as_percent_of_the_mean_size": 0.2, "mean_absolute_difference_in_changes_between_members_as_percent_of_their_mean_size": 20.0}, "rev-vdW-DF2 against r²SCAN+rVV10": {"on_each_member's_sign": {"agree": 2, "disagree": 0}, "on_each_pair's_order": {"agree": 1, "disagree": 0}, "mean_difference": -0.215, "mean_absolute_difference_as_percent_of_the_mean_size": 8.7, "mean_absolute_difference_in_changes_between_members_as_percent_of_their_mean_size": 20.0}, "RPBE against r²SCAN+rVV10": {"on_each_member's_sign": {"agree": 2, "disagree": 0}, "on_each_pair's_order": {"agree": 0, "disagree": 1}, "mean_difference": -0.035, "mean_absolute_difference_as_percent_of_the_mean_size": 2.6, "mean_absolute_difference_in_changes_between_members_as_percent_of_their_mean_size": 260.0}}}, {"quantity": "the largest rise on the whole way from the reactants to the products, any desorption included, in eV", "methods_and_checks": [{"for": ["at neighbouring atoms of two dimers in one row (Ge–SiH₂CH₃ and Ge–H)"], "about": "Plane-wave PAW DFT on slabs in the DFT code, with no zero-point terms. A learned potential proposed the structures, r²SCAN+rVV10 converged them, and any other method is a single point on those. This sort of step hasn't been checked against measurements. Where 17 of our saddles' energies from the gas were set against experiments, mostly for small molecules on silicon and metals, r²SCAN+rVV10 was off by 0.38 eV on average (70% of their mean size), and too low in 16. On the same structures the error was 0.30 eV (55%) in rev-vdW-DF2, 0.28 eV (51%) in RPBE. RPBE has no dispersion term, so can put a state that dispersion binds, as it does a large adsorbed molecule, far too high. The methods' agreement is therefore also counted without it. A value “on a cluster” is a hybrid's on the slab, corrected to the named method on a cluster that is cut from it, and so isn't independent of that hybrid's."}, {"for": ["at the two atoms of one dimer (Ge–SiH₂CH₃ and Ge–H)"], "about": "Plane-wave PAW DFT on slabs in the DFT code, with no zero-point terms. A learned potential proposed the structures, r²SCAN+rVV10 converged them, and any other method is a single point on those. This sort of step hasn't been checked against measurements. Where 17 of our saddles' energies from the gas were set against experiments, mostly for small molecules on silicon and metals, r²SCAN+rVV10 was off by 0.38 eV on average (70% of their mean size), and too low in 16. On the same structures the error was 0.30 eV (55%) in rev-vdW-DF2, 0.28 eV (51%) in RPBE. RPBE has no dispersion term, so can put a state that dispersion binds, as it does a large adsorbed molecule, far too high. The methods' agreement is therefore also counted without it."}], "members": [{"member": "at neighbouring atoms of two dimers in one row (Ge–SiH₂CH₃ and Ge–H)", "note": "Its own record lists a doubt.", "r²SCAN+rVV10": 2.46, "HSE06-D3(BJ)": 2.46, "rev-vdW-DF2": 2.24, "RPBE": 2.49, "ωB97M-V on a cluster": 2.7}, {"member": "at the two atoms of one dimer (Ge–SiH₂CH₃ and Ge–H)", "note": "Its own record lists a doubt.", "r²SCAN+rVV10": 2.51, "HSE06-D3(BJ)": 2.52, "rev-vdW-DF2": 2.3, "RPBE": 2.41, "ωB97M-V": 2.78}], "agreement": {"margin": 0.03, "all methods but RPBE and ωB97M-V on a cluster": {"on_each_member's_sign": {"agree": 2, "disagree": 0}, "on_each_pair's_order": {"agree": 1, "disagree": 0}}, "all methods": {"on_each_member's_sign": {"agree": 2, "disagree": 0}, "on_each_pair's_order": {"agree": 0, "disagree": 1}}, "HSE06-D3(BJ) against r²SCAN+rVV10": {"on_each_member's_sign": {"agree": 2, "disagree": 0}, "on_each_pair's_order": {"agree": 1, "disagree": 0}, "mean_difference": 0.005, "mean_absolute_difference_as_percent_of_the_mean_size": 0.2, "mean_absolute_difference_in_changes_between_members_as_percent_of_their_mean_size": 20.0}, "rev-vdW-DF2 against r²SCAN+rVV10": {"on_each_member's_sign": {"agree": 2, "disagree": 0}, "on_each_pair's_order": {"agree": 1, "disagree": 0}, "mean_difference": -0.215, "mean_absolute_difference_as_percent_of_the_mean_size": 8.7, "mean_absolute_difference_in_changes_between_members_as_percent_of_their_mean_size": 20.0}, "RPBE against r²SCAN+rVV10": {"on_each_member's_sign": {"agree": 2, "disagree": 0}, "on_each_pair's_order": {"agree": 0, "disagree": 1}, "mean_difference": -0.035, "mean_absolute_difference_as_percent_of_the_mean_size": 2.6, "mean_absolute_difference_in_changes_between_members_as_percent_of_their_mean_size": 260.0}}}, {"quantity": "the reaction energy, in eV", "methods_and_checks": [{"for": ["at neighbouring atoms of two dimers in one row (Ge–SiH₂CH₃ and Ge–H)"], "about": "Plane-wave PAW DFT on slabs in the DFT code, with no zero-point terms. A learned potential proposed the structures, r²SCAN+rVV10 converged them, and any other method is a single point on those. This sort of step hasn't been checked against measurements. Where 17 of our saddles' energies from the gas were set against experiments, mostly for small molecules on silicon and metals, r²SCAN+rVV10 was off by 0.38 eV on average (70% of their mean size), and too low in 16. On the same structures the error was 0.30 eV (55%) in rev-vdW-DF2, 0.28 eV (51%) in RPBE. RPBE has no dispersion term, so can put a state that dispersion binds, as it does a large adsorbed molecule, far too high. The methods' agreement is therefore also counted without it. A value “on a cluster” is a hybrid's on the slab, corrected to the named method on a cluster that is cut from it, and so isn't independent of that hybrid's."}, {"for": ["at the two atoms of one dimer (Ge–SiH₂CH₃ and Ge–H)"], "about": "Plane-wave PAW DFT on slabs in the DFT code, with no zero-point terms. A learned potential proposed the structures, r²SCAN+rVV10 converged them, and any other method is a single point on those. This sort of step hasn't been checked against measurements. Where 17 of our saddles' energies from the gas were set against experiments, mostly for small molecules on silicon and metals, r²SCAN+rVV10 was off by 0.38 eV on average (70% of their mean size), and too low in 16. On the same structures the error was 0.30 eV (55%) in rev-vdW-DF2, 0.28 eV (51%) in RPBE. RPBE has no dispersion term, so can put a state that dispersion binds, as it does a large adsorbed molecule, far too high. The methods' agreement is therefore also counted without it."}], "members": [{"member": "at neighbouring atoms of two dimers in one row (Ge–SiH₂CH₃ and Ge–H)", "note": "Its own record lists a doubt.", "r²SCAN+rVV10": 0.85, "HSE06-D3(BJ)": 0.88, "rev-vdW-DF2": 0.65, "RPBE": 0.44}, {"member": "at the two atoms of one dimer (Ge–SiH₂CH₃ and Ge–H)", "note": "Its own record lists a doubt.", "r²SCAN+rVV10": 0.96, "HSE06-D3(BJ)": 1.02, "rev-vdW-DF2": 0.86, "RPBE": 0.65, "ωB97M-V": 1.16}], "agreement": {"margin": 0.03, "all methods but RPBE": {"on_each_member's_sign": {"agree": 2, "disagree": 0}, "on_each_pair's_order": {"agree": 1, "disagree": 0}}, "all methods": {"on_each_member's_sign": {"agree": 2, "disagree": 0}, "on_each_pair's_order": {"agree": 1, "disagree": 0}}, "HSE06-D3(BJ) against r²SCAN+rVV10": {"on_each_member's_sign": {"agree": 2, "disagree": 0}, "on_each_pair's_order": {"agree": 1, "disagree": 0}, "mean_difference": 0.045, "mean_absolute_difference_as_percent_of_the_mean_size": 5.0, "mean_absolute_difference_in_changes_between_members_as_percent_of_their_mean_size": 27.3}, "rev-vdW-DF2 against r²SCAN+rVV10": {"on_each_member's_sign": {"agree": 2, "disagree": 0}, "on_each_pair's_order": {"agree": 1, "disagree": 0}, "mean_difference": -0.15, "mean_absolute_difference_as_percent_of_the_mean_size": 16.6, "mean_absolute_difference_in_changes_between_members_as_percent_of_their_mean_size": 90.9}, "RPBE against r²SCAN+rVV10": {"on_each_member's_sign": {"agree": 2, "disagree": 0}, "on_each_pair's_order": {"agree": 1, "disagree": 0}, "mean_difference": -0.36, "mean_absolute_difference_as_percent_of_the_mean_size": 39.8, "mean_absolute_difference_in_changes_between_members_as_percent_of_their_mean_size": 90.9}}}]}